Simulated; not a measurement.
{"formula": "HfZr2Co", "space_group": "Pnma", "property": "optical response and colour of a metal", "method": {"name": "r²SCAN", "program": "dft", "known_error": "In our tests on 21 metals, its reflectance near 633 nm missed the measured one by 4 percentage points in the median, but by 19 to 28 in copper, TiN and AuAl₂, and in an earlier test by 38 in VN."}, "notes": ["The spectrum is that of independent particles, without local fields or spin–orbit coupling. The free electrons' damping isn't calculated, but taken as 0.1 eV. The transitions between bands are smeared by 0.1 eV, and their lifetimes, which would smooth peaks and dips, are left out.", "A reflectance is a flat surface's at normal incidence, and the colour is that of its mirror reflection in daylight. They and ε are means over polarisations. The film is free-standing and has that mean ε, and the sunlight is AM1.5G. The sphere is far smaller than the wavelength, and a value for a range is a mean over photon energy.", "The lowest plasmon is taken as the first energy at which ε₁ rises through zero with an ε₂ under 2, or under 5 if that zero is sharp. The strongest peak of energy loss can lie far higher. Over 8 eV ε₁ often grazes zero, so the plasmon can be many eV wide, and another zero could have counted. Its energy hasn't been tested against measurement.", "The remaining notes are on the crystal's structure and ground state.", "r²SCAN puts the magnetic metals Cr, Fe and Co too low in energy beside many of their compounds, so one that has been made can seem unstable, most of all where that element is among its competing phases."], "values": {"unscreened_plasma_energy_of_free_electrons_eV": 2.12, "least_unscreened_plasma_energy_over_polarisations_eV": 2.04, "polarisation_of_plasmon_and_onset": "none, as they are those of the mean ε", "lowest_plasmon_eV": 16.53, "interband_onset_eV": null, "reflectance_percent": {"450 nm": 55, "550 nm": 57, "633 nm": 57, "650 nm": 57}, "permittivity_at_633_nm": {"ε1": -0.78, "ε2": 24}, "interband_ε2": {"0.5 eV": 84, "0.75 eV": 61, "1 eV": 47, "1.25 eV": 38, "1.5 eV": 35, "2 eV": 23, "3 eV": 16, "5 eV": 7.9}, "plasmonic_quality_−ε1/ε2_at_633_nm": 0.03, "colour_CIELAB": {"L*": 80, "a*": -1, "b*": 1, "C*": 2}, "sunlight_absorbed_by_an_opaque_piece_percent": 39, "daylight_through_a_10_nm_film_percent": 19, "width_of_hyperbolic_range_eV": 0.0, "absorption_of_a_small_sphere_in_water_um2_per_um3": {"400 to 700 nm": 13, "700 to 1350 nm": 4.1}, "mean_interband_ε2_from_800_to_2500_nm": 50}, "structure": {"cell": {"a": 6.123, "b": 9.117, "c": 5.691}, "sites": [["Hf", "4c", 0.0372, 0.25, 0.1582], ["Zr", "8d", 0.1823, 0.0626, 0.6693], ["Co", "4c", 0.386, 0.25, 0.9223]], "relaxed_in": "r²SCAN", "starting_structure": "a calculated one from the Alexandria database"}, "ground_state": {"method": "r²SCAN", "program": "dft", "energy_above_hull_meV_per_atom": 91, "magnetic_order": "none"}, "notes_on_the_results": {"notes": ["The free electrons' plasma energy is 2.12 eV (2.0 along a, 2.2 along b and 2.1 along c). The mean ε₁ first rises through zero at 0.35 eV, but with an ε₂ of 111 that is too damped to count as a plasmon. The lowest zero that is sharp, or has little loss, is the plasmon at 16.53 eV.", "The mean ε₂ of the transitions between bands is already over 1 at 0.3 eV, the lowest energy that is looked at, so no onset is given. A clear window, in which it stays under 1 just above the plasmon, is looked for only where the plasmon lies under 5 eV.", "At 633 nm, by axis, ε is −5.6 + 28i along a, 1.5 + 21i along b and 1.8 + 22i along c. Depending on the polarisation, it reflects 63% along a, 53% along b and 54% along c, a contrast of 10 points.", "The absorption of a small sphere of it in water has no strong, clear peak between 0.5 and 5 eV, but rises to 67 μm² per μm³ by 5 eV. The sphere's plasmon needs ε₁ near −3.5 and a small ε₂.", "From 1.01 eV to 1.51 eV, ε₁ is negative for one polarisation and positive for another, and that is the widest of several such stretches. But to count as hyperbolic it has to be larger in size than ε₂ in both, and no such range is 0.05 eV wide. Within that stretch it comes nearest at 1.43 eV, where ε is −3.2 + 42i along a, 1.6 + 31i along b and 2.6 + 35i along c.", "The remaining notes are on the crystal's structure and ground state.", "Another structure of this formula, one from Alexandria in space group Cmcm, lies 22 meV per atom below the crystal."]}, "run_times": {"this_property": ["r²SCAN single point with independent-particle optics (16 atoms, 192 k-points, 96-point k-mesh for the optics, 308 bands, k·p interpolation between the k-points): 7.8 min on 4 vCPUs (Intel Xeon)."]}}